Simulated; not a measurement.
{"formula": "C12H12Cl2GaN", "space_group": "P2_1", "property": "electric field gradients and quadrupole couplings", "method": {"name": "r²SCAN+rVV10", "program": "dft", "known_error": "In our tests on 74 crystals, 83 quadrupole couplings of various elements lay typically 10% from the measured ones, and within 25% four times in five, though small ones can be far off."}, "notes": ["The gradients are for atoms at rest. Vzz is the tensor's principal value of largest size. A coupling is the size of eQVzz/h, for the isotope's tabulated quadrupole moment Q (Stone, IAEA, INDC(NDS)-0833, 2021). A site's number counts its element's sites in the structure's order.", "Our tests had no ²H, and no ¹⁴N in a molecule. Where water or a CH₃, NH₃ or NH₄ group turns, a measured coupling is an average, and can be far smaller.", "The remaining notes are on the crystal's structure and ground state.", "In a crystal of molecules, the gap in r²SCAN+rVV10 was typically 35 to 45% narrower than by G₀W₀ in our tests."], "values": {"sites": {"N": {"Vzz_1e21_V_per_m2": -6.74, "asymmetry": 0.05, "isotope": "14N", "quadrupole_coupling_size_MHz": 3.33, "highest_NQR_line_MHz": 2.54}, "H1": {"Vzz_1e21_V_per_m2": 2.75, "asymmetry": 0.08, "isotope": "2H", "quadrupole_coupling_size_MHz": 0.19, "highest_NQR_line_MHz": 0.146}, "H2": {"Vzz_1e21_V_per_m2": 2.69, "asymmetry": 0.07, "isotope": "2H", "quadrupole_coupling_size_MHz": 0.186, "highest_NQR_line_MHz": 0.143}, "H3": {"Vzz_1e21_V_per_m2": 2.88, "asymmetry": 0.06, "isotope": "2H", "quadrupole_coupling_size_MHz": 0.199, "highest_NQR_line_MHz": 0.152}, "H4": {"Vzz_1e21_V_per_m2": 2.85, "asymmetry": 0.07, "isotope": "2H", "quadrupole_coupling_size_MHz": 0.197, "highest_NQR_line_MHz": 0.151}, "H5": {"Vzz_1e21_V_per_m2": 2.84, "asymmetry": 0.06, "isotope": "2H", "quadrupole_coupling_size_MHz": 0.196, "highest_NQR_line_MHz": 0.15}, "H6": {"Vzz_1e21_V_per_m2": 2.75, "asymmetry": 0.08, "isotope": "2H", "quadrupole_coupling_size_MHz": 0.19, "highest_NQR_line_MHz": 0.146}, "H7": {"Vzz_1e21_V_per_m2": 2.71, "asymmetry": 0.09, "isotope": "2H", "quadrupole_coupling_size_MHz": 0.187, "highest_NQR_line_MHz": 0.145}, "H8": {"Vzz_1e21_V_per_m2": 2.76, "asymmetry": 0.08, "isotope": "2H", "quadrupole_coupling_size_MHz": 0.191, "highest_NQR_line_MHz": 0.147}, "H9": {"Vzz_1e21_V_per_m2": 2.76, "asymmetry": 0.08, "isotope": "2H", "quadrupole_coupling_size_MHz": 0.191, "highest_NQR_line_MHz": 0.147}, "H10": {"Vzz_1e21_V_per_m2": 2.87, "asymmetry": 0.06, "isotope": "2H", "quadrupole_coupling_size_MHz": 0.199, "highest_NQR_line_MHz": 0.152}, "H11": {"Vzz_1e21_V_per_m2": 2.85, "asymmetry": 0.06, "isotope": "2H", "quadrupole_coupling_size_MHz": 0.197, "highest_NQR_line_MHz": 0.151}, "H12": {"Vzz_1e21_V_per_m2": 2.82, "asymmetry": 0.07, "isotope": "2H", "quadrupole_coupling_size_MHz": 0.195, "highest_NQR_line_MHz": 0.149}, "Ga": {"Vzz_1e21_V_per_m2": -13.5, "asymmetry": 0.37, "isotope": "69Ga", "quadrupole_coupling_size_MHz": 56.0, "highest_NQR_line_MHz": 28.7}, "C1": {"Vzz_1e21_V_per_m2": 3.18, "asymmetry": 0.21}, "C2": {"Vzz_1e21_V_per_m2": 2.79, "asymmetry": 0.01}, "C3": {"Vzz_1e21_V_per_m2": 3.61, "asymmetry": 0.1}, "C4": {"Vzz_1e21_V_per_m2": -2.82, "asymmetry": 0.35}, "C5": {"Vzz_1e21_V_per_m2": 2.94, "asymmetry": 0.27}, "C6": {"Vzz_1e21_V_per_m2": 3.53, "asymmetry": 0.07}, "C7": {"Vzz_1e21_V_per_m2": 2.73, "asymmetry": 0.16}, "C8": {"Vzz_1e21_V_per_m2": 2.92, "asymmetry": 0.17}, "C9": {"Vzz_1e21_V_per_m2": 2.97, "asymmetry": 0.27}, "C10": {"Vzz_1e21_V_per_m2": 3.05, "asymmetry": 0.24}, "C11": {"Vzz_1e21_V_per_m2": 3.15, "asymmetry": 0.13}, "C12": {"Vzz_1e21_V_per_m2": 3.14, "asymmetry": 0.12}, "Cl1": {"Vzz_1e21_V_per_m2": 16.3, "asymmetry": 0.03, "Vzz_axis": "towards a neighbouring Ga", "isotope": "35Cl", "quadrupole_coupling_size_MHz": 32.3, "highest_NQR_line_MHz": 16.1}, "Cl2": {"Vzz_1e21_V_per_m2": 16.2, "asymmetry": 0.12, "Vzz_axis": "towards a neighbouring Ga", "isotope": "35Cl", "quadrupole_coupling_size_MHz": 32.0, "highest_NQR_line_MHz": 16.1}}}, "structure": {"cell": {"a": 6.279, "b": 10.687, "c": 9.519, "beta": 105.9}, "sites": [["N", "2a", 0.1139, -0.0012, 0.2641], ["H", "2a", 0.0882, 0.4963, 0.5919], ["H", "2a", 0.133, 0.8006, 0.2484], ["H", "2a", 0.1494, 0.4171, 0.2305], ["H", "2a", 0.1555, 0.3863, 0.9755], ["H", "2a", 0.1196, 0.0609, 0.7083], ["H", "2a", 0.1959, 0.5831, 0.7549], ["H", "2a", 0.2013, 0.416, 0.7587], ["H", "2a", 0.2414, 0.8633, 0.4271], ["H", "2a", 0.3933, 0.8802, 0.2962], ["H", "2a", 0.3302, 0.8395, 1.0102], ["H", "2a", 0.3671, 0.8279, 0.7601], ["H", "2a", 0.4327, 0.2098, 0.7917], ["Ga", "2a", 0.3132, 0.1449, 0.3715], ["C", "2a", 0.0361, 0.4702, 0.1453], ["C", "2a", 0.0409, 0.4533, -0.0005], ["C", "2a", 0.1079, 0.4985, 0.709], ["C", "2a", 0.1013, 0.0201, 0.1098], ["C", "2a", 0.1135, 0.05, 0.8205], ["C", "2a", 0.2278, 0.8774, 0.3118], ["C", "2a", 0.2501, 0.1087, 0.0786], ["C", "2a", 0.2605, 0.1206, 0.9311], ["C", "2a", 0.384, 0.1846, 0.191], ["C", "2a", 0.4185, 0.204, 0.9026], ["C", "2a", 0.4501, 0.7755, 0.9872], ["C", "2a", 0.4703, 0.7678, 0.8432], ["Cl", "2a", 0.0947, 0.2612, 0.4594], ["Cl", "2a", 0.4439, 0.5666, 0.4404]], "relaxed_in": "r²SCAN+rVV10", "starting_structure": "a measured one from the Crystallography Open Database"}, "ground_state": {"method": "r²SCAN+rVV10", "program": "dft", "energy_above_hull_meV_per_atom": 158, "magnetic_order": "none"}, "notes_on_the_results": {"notes": ["By Löwdin's projections, Cl1's p orbital along the axis of Vzz holds 1.64 electrons, and the two across it 1.92 each on average; Cl2's p orbital along the axis of Vzz holds 1.63 electrons, and the two across it 1.92 each on average. These counts move charge from anions to cations, so they compare only between sites with like neighbours, and to about 0.03 electron. In our tests such counts followed large changes of a gradient, but not always those of about 10%.", "The remaining notes are on the crystal's structure and ground state.", "Its volume ends 6% smaller than in the measured structure from which it began. The calculation leaves out thermal and zero-point expansion."]}, "run_times": {"this_property": ["r²SCAN+rVV10 single point with electric field gradients (56 atoms, 60 k-points): 25 s on 16 vCPUs (AMD EPYC).", "r²SCAN+rVV10 single point (56 atoms, 60 k-points): 40 s on 16 vCPUs (AMD EPYC).", "Together these used 17 vCPU-minutes."]}}